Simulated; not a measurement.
{"formula": "Na4Ce3PaSe8", "space_group": "R-3m", "property": "relaxed structure and formation energy", "method": {"name": "r²SCAN+rVV10", "program": "dft", "known_error": "On compounds of Pa to Cm in our tests, with or without rVV10, it missed over 50 measured formation enthalpies by 0.07 to 0.08 eV per atom and 147 volumes by 2.2% on average. Its competing phases and elements may have used any of our builds. Put on one zero, their energies agreed within 0.13 meV per atom in nine of ten, but about one magnetic run in fifty ended in another state."}, "notes": ["A learned potential took the relaxation's first steps, and DFT finished it. No distortion of lower symmetry was looked for, except any that an order of spins or orbitals brings, so the crystal may be unstable against one.", "The values with spin–orbit coupling rest on a further run, with no atom moved and the spins started along c. All the others leave it out. With Pa to Cm we haven't tested the coupling's effect on the formation energy against measurement, and it can differ much between functionals and between programs.", "The hull is built from a list of measured and predicted phases of these elements, in the same method. Most of those were relaxed by a learned potential and then loosely by DFT, which in a few left the potential's cell as it was.", "In our tests the cohesive energies of Th to Cm missed by up to 1 eV per atom.", "The states at the Fermi level are averaged over about 0.1 eV.", "A label such as Na1 counts that element's sites, in the structure's order.", "The formation energy is relative to bcc Na, fcc Ce, tetragonal Pa and trigonal Se.", "Our list of phases has no other structure of this formula, so none was compared.", "Few compounds of Pa have been made, so a missing competing phase is likelier than usual.", "r²SCAN leaves the 4f electron of trivalent Ce at the Fermi level, which can make an insulator a metal. A partly filled 4f shell has several states in r²SCAN, and a calculation can end in one that is up to 0.1 eV per atom above the lowest.", "A partly filled 5f shell has several states in r²SCAN, and a calculation can end in one that is up to 0.1 eV per atom above the lowest, with another gap and another ranking of the magnetic orders.", "The moments on protactinium are the spins alone, without the orbital moment, which opposes the spin and is usually as large or larger. The real moments on protactinium, and their order, may be quite different, or they may vanish.", "Protactinium has no stable isotope, so this crystal is radioactive.", "r²SCAN+rVV10 can give a metal moments that are too large, or that the real one lacks, and can choose the wrong order.", "The moment on Ce is the spin alone, without the orbital moment, which opposes the spin and is usually larger."], "values": {"formation_energy_eV_per_atom": -1.824, "energy_above_hull_meV_per_atom": 19, "cohesive_energy_eV_per_atom": 4.7, "band_gap_eV": 0.0, "states_at_fermi_level_per_eV_per_atom": 0.47, "unenhanced_sommerfeld_coefficient_mJ_per_K2_per_mol_of_atoms": 1.11, "density_g_per_cm3": 5.26, "volume_Å3_per_atom": 27.11, "magnetic_order": "ferromagnetic", "kind_of_order_is_decided_in_this_method": true, "net_moment_μB_per_formula_unit": 5.0, "formation_energy_with_spin_orbit_eV_per_atom": -1.824, "band_gap_with_spin_orbit_eV": 0.0, "states_at_fermi_level_with_spin_orbit_per_eV_per_atom": 0.61, "dimensions_of_bonding": 3, "is_polar": false, "nearest_neighbours_Å": {"Pa–Se": 2.92, "Ce–Se": 2.98, "Na–Se": 3.02}, "neighbours": {"Na1": "6 Se at 3.09 Å [NaSe₆ octahedron]", "Na2": "6 Se (4 at 3.02 and 2 at 3.03 Å) [NaSe₆ octahedron]", "Ce": "6 Se (2 at 2.98 and 4 at 2.99 Å) [CeSe₆ octahedron, angles 86 to 94°]", "Pa": "6 Se at 2.92 Å [PaSe₆ octahedron]", "Se1": "3 Ce at 2.98 Å and 3 Na at 3.03 Å", "Se2": "1 Pa at 2.92 Å, 2 Ce at 2.99 Å and 3 Na (2 at 3.02 and 1 at 3.09 Å)"}, "lowest_mixture_of_other_formulas": [{"formula": "NaCeSe2", "space_group": "R-3m", "share_of_atoms": 0.75, "formation_energy_eV_per_atom": -1.948, "structure_is_from": "the Materials Project"}, {"formula": "Na2PaSe3", "space_group": "C2/m", "share_of_atoms": 0.188, "formation_energy_eV_per_atom": -1.581, "structure_is_from": "OQMD"}, {"formula": "PaSe", "space_group": "C2/m", "share_of_atoms": 0.062, "formation_energy_eV_per_atom": -1.358, "structure_is_by_analogy": true}], "energy_above_that_mixture_meV_per_atom": 19}, "structure": {"cell": {"a": 8.543, "c": 20.585}, "sites": [["Na", "3a", 0, 0, 0], ["Na", "9e", 0.5, 0, 0], ["Ce", "9d", 0.5, 0, 0.5], ["Pa", "3b", 0, 0, 0.5], ["Se", "6c", 0, 0, 0.2475], ["Se", "18h", 0.163, 0.837, 0.5802]], "relaxed_in": "r²SCAN+rVV10", "before_relaxation": {"source": "a calculated one from the Alexandria database", "space_group": "R-3m", "cell": {"a": 8.495, "c": 21.051}, "sites": [["Na", "3a", 0, 0, 0], ["Na", "9e", 0.5, 0, 0], ["Ce", "9d", 0.5, 0, 0.5], ["Pa", "3b", 0, 0, 0.5], ["Se", "6c", 0, 0, 0.2462], ["Se", "18h", 0.1623, 0.8377, 0.5787]]}}, "notes_on_the_results": {"notes": ["Through its 6 Se, Na1 shares edges with 6 Na and 6 Ce, and corners with 6 Pa. Through its 6 Se, Na2 shares edges with 6 Na, 4 Ce and 2 Pa, and corners with 6 Ce. Through its 6 Se, Ce shares edges with 6 Na, 4 Ce and 2 Pa, and corners with 6 Na. Through its 6 Se, Pa shares edges with 6 Na and 6 Ce, and corners with 6 Na.", "Its Fermi level lies about 0.4 eV above a gap of about 0.3 eV, with 2 electrons between them for every 16 atoms. r²SCAN puts the filled 5f levels of protactinium too high and the empty ones too low, which can close a gap, and then makes its magnetic order unreliable."]}, "run_times": {"relaxation_and_ground_state": ["The learned potential PET-MAD, first guess at the structure, which DFT may not use (16 atoms): 15 s on 4 vCPUs (AMD EPYC).", "r²SCAN+rVV10 single point, 2 runs (16 atoms, 3×3×3 k-mesh, spin-polarised): 63 s (light settings) and 3.4 min on 4 vCPUs.", "r²SCAN+rVV10 single point, 20 runs (spin-polarised): from 33 s (16 atoms, 3×3×3 k-mesh, light settings) to 31 min (32 atoms, 48 k-points, light settings) on 16 vCPUs, summing to 1.8 h.", "r²SCAN+rVV10 relaxation, 5 runs (spin-polarised): from 6.8 min (16 atoms, 108 k-points, 5 steps) to 63 min (32 atoms, 256 k-points, 5 steps) on 16 vCPUs (Intel Xeon), summing to 2.7 h.", "r²SCAN+rVV10 relaxation, 6 runs (spin-polarised): from 9.6 min (16 atoms, 108 k-points, 5 steps) to 83 min (16 atoms, 8×8×8 k-mesh, 5 steps) on 32 vCPUs, summing to 3.1 h.", "r²SCAN+rVV10 single point (16 atoms, 80 k-points, light settings): 8 s on 4 vCPUs (AMD EPYC).", "r²SCAN+rVV10 relaxation, with its SCF unconverged, 3 runs (spin-polarised): from 5.6 min (16 atoms, 120 k-points) to 9.6 min (16 atoms, 8×8×8 k-mesh) on 16 vCPUs, summing to 21 min.", "r²SCAN+rVV10 single point with band energies, 2 runs (16 atoms, 8×8×8 k-mesh, bands at 150 k-points, spin-polarised): 16 to 21 min each on 32 vCPUs (Intel Xeon).", "r²SCAN+rVV10 single point with band energies, 3 runs (16 atoms, 8×8×8 k-mesh, spin-polarised): from 5.7 min (bands at 28 k-points) to 40 min (bands at 30 k-points) on 16 vCPUs, summing to 52 min.", "r²SCAN+rVV10 single point with band energies, with its SCF unconverged (16 atoms, 8×8×8 k-mesh, bands at 150 k-points, spin-polarised): 8.5 min on 16 vCPUs (AMD EPYC).", "r²SCAN+rVV10 single point with density of states (16 atoms, 48 k-points, 384-point k-mesh for the density of states, spin-polarised): 3.4 min on 16 vCPUs (Intel Xeon).", "r²SCAN+rVV10+SOC single point with density of states, with its SCF unconverged (16 atoms, 48 k-points, 384-point k-mesh for the density of states): 69 min on 16 vCPUs (Intel Xeon).", "r²SCAN+rVV10+SOC single point with density of states (16 atoms, 48 k-points, 384-point k-mesh for the density of states): 52 min on 32 vCPUs (AMD EPYC).", "Together these used 261 vCPU-hours."]}}